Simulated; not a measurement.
{"material": "LaPb₃ on Si(001)", "family": "metallic compounds on silicon and germanium", "design": {"semiconductor": "Si", "face": "(001)", "contact": "LaPb3"}, "name": "LaPb₃ on Si(001)", "semiconductor": "Si", "semiconductor_face": "(001)", "contact": "LaPb3", "contact_structure": "relaxed from COD 1538830", "contact_space_group": "Pm-3m", "spin": "none, so any magnetic order is left out", "terminating_element": null, "segregated_element": null, "method": "Periodic cells of alternating semiconductor and contact, each with two interfaces and its own orientation of the contact, which takes the strain. The learned potential PET-MAD chose each cell's endings and arrangement. Our DFT code then relaxed all but the semiconductor's middle in r²SCAN (PAW, 480 eV). A barrier joins r²SCAN's Fermi level to the bulk's HSE06 band edges through the electrostatic potential in that middle, with spin–orbit coupling in the valence edge. It and the interface energy are means of the cell's two interfaces. The interface energy is against the bulk semiconductor and the strained contact, whose strain energy is the learned potential's, at the chemical potentials given, which are in the middle of any range that is left free, and against the pure element for any added atoms. That with no reservoir has each cell at the potentials that favour it least, of those that the two crystals allow. A relaxation has settled once its forces are under 0.12 eV/Å and the next step promises under 0.03 eV, or once they are under 0.35 eV/Å and two steps have gained under 0.03 eV.", "check_against_measurements": {"summary": "This method failed its comparison with measurements on such contacts. Against published barriers of 12 compound contacts on Si and Ge, half of them sputtered nitrides and most with one reading, it was 0.30 eV off (root mean square). The difference between two contacts was 0.36 eV off, which is worse than the 0.26 eV of predicting none, and had the right sign in only 7 of 18 pairs that differ by 0.2 eV or more. Three of the nitrides, including the worst miss, had an amorphous layer at the interface, which the calculation lacks, but it fails without them too. SiGe and interface energies are unchecked. So these values are this method's, and aren't known to be a real contact's.", "properties": {}}, "notes": ["with one cell, the barrier is that of the arrangement found, and another search could give a different one", "every interface is clean and at 0 K; the search lets the outer 3 to 4 Å of each crystal mix, which for a reactive metal can take up most or all of the contact, as that may be only 11 Å thick", "the search is short and can miss the lowest arrangement, and the barriers have no image lowering or band bending", "the k-mesh is shifted to leave out the zone's centre, so states at a band's very edge aren't sampled; a negative barrier means that the Fermi level lies in the band, and its size is rough", "VASP supplied the band edges' small steps from the k-mesh to the true extrema, and the spin–orbit shift"], "electron_barrier_eV": 0.26, "hole_barrier_eV": 0.86, "hse06_band_gap_eV": 1.12, "interface_energy_J_per_m2": 0.68, "interface_energy_with_no_reservoir_J_per_m2": 1.15, "values_are": "means over the cells", "cells_without_a_result": 0, "barrier_standard_error_eV": 0.14, "barrier_standard_error_is": "from the 0.14 eV by which such a contact's cells usually scatter", "chemical_potentials_against_the_elements_eV": {"Si": 0.0, "La": -1.1, "Pb": -0.37}, "cells": [{"contact_face": "(100)", "contact_strains_percent": [-1.7, -1.7], "area_angstrom2": 118.4, "formula": "La23Pb50Si128", "electron_barrier_eV": 0.26, "hole_barrier_eV": 0.86, "interface_energy_J_per_m2": 0.68, "k_mesh": [4, 4, 1], "largest_force_eV_per_angstrom": 0.113, "relaxation_settled": true, "thickest_mixed_layer_angstrom": 0.3, "contact_atoms": 73, "contact_atoms_over_3.6_angstrom_from_the_semiconductors": 51, "structure_from_the_learned_potential": {"lattice_angstrom": [[7.693, 7.693, 0.0], [-7.693, 7.693, 0.0], [3.91, 1.828, 40.782]], "species": ["Pb", "Pb", "Pb", "Pb", "Pb", "Pb", "Pb", "Pb", "Pb", "Pb", "La", "Pb", "Pb", "Pb", "Pb", "La", "La", "La", "La", "Pb", "Si", "Si", "Si", "Si", "Si", "Si", "Si", "Si", "La", "Si", "Si", "Si", "Si", "Si", "Si", "Si", "Si", "Si", "Si", "Si", "Si", "Si", "Si", "Si", "Si", "Si", "Si", "Si", "Si", "Si", "Si", "Si", "Si", "Si", "Si", "Si", "Si", "Si", "Si", "Si", "Si", "Si", "Si", "Si", "Si", "Si", "Si", "Si", "Si", "Si", "Si", "Si", "Si", "Si", "Si", "Si", "Si", "Si", "Si", "Si", "Si", "Si", "Si", "Si", "Si", "Si", "Si", "Si", "Si", "Si", "Si", "Si", "Si", "Si", "Si", "Si", "Si", "Si", "Si", "Si", "Si", "Si", "Si", "Si", "Si", "Si", "Si", "Si", "Si", "Si", "Si", "Si", "Si", "Si", "Si", "Si", "Si", "Si", "Si", "Si", "Si", "Si", "Si", "Si", "Si", "Si", "Si", "Si", "Si", "Si", "Si", "Si", "Si", "Si", "Si", "Si", "Si", "Si", "Si", "Si", "Si", "La", "La", "Si", "Si", "Si", "Si", "Si", "Si", "Si", "Si", "La", "La", "Pb", "La", "Pb", "Pb", "Pb", "La", "La", "Pb", "Pb", "Pb", "Pb", "Pb", "Pb", "Pb", "Pb", "Pb", "Pb", "Pb", "La", "La", "La", "La", "La", "Pb", "Pb", "Pb", "Pb", "Pb", "Pb", "Pb", "Pb", "Pb", "Pb", "Pb", "Pb", "Pb", "Pb", "Pb", "La", "La", "La", "La", "La", "Pb", "Pb", "Pb", "Pb", "Pb"], "cartesian_positions_angstrom": [[3.421, 11.385, -15.35], [-5.848, 7.008, -15.342], [-2.661, 8.549, -15.224], [5.009, 8.502, -15.218], [-1.016, 5.436, -15.219], [0.338, 2.293, -15.223], [3.55, 3.912, -15.112], [0.321, 9.967, -15.169], [-1.118, 13.1, -15.116], [1.926, 6.964, -15.151], [-3.501, 6.036, -13.185], [1.183, 12.421, -12.85], [-4.934, 9.185, -12.744], [-2.124, 2.981, -12.795], [4.224, 6.302, -12.627], [2.323, 9.216, -12.546], [1.195, 4.466, -12.722], [7.336, 7.784, -12.562], [-1.868, 10.755, -12.472], [-0.548, 7.341, -12.158], [-0.004, 2.604, -10.33], [-0.066, 12.861, -10.245], [0.111, 10.34, -10.269], [-0.076, 5.201, -10.128], [-3.861, 4.871, -10.23], [3.927, 10.194, -10.151], [3.789, 5.202, -10.125], [-3.905, 10.542, -10.115], [-3.818, 7.689, -9.961], [-1.823, 9.804, -8.938], [-1.938, 13.397, -8.887], [1.865, 13.28, -8.903], [1.838, 2.105, -8.883], [1.957, 9.714, -8.899], [1.858, 5.688, -8.851], [-1.841, 2.053, -8.881], [-1.952, 5.588, -8.794], [5.786, 7.718, -7.621], [1.918, 7.708, -7.61], [-5.798, 7.692, -7.606], [-1.883, 7.714, -7.59], [-1.919, 11.579, -7.404], [1.914, 3.877, -7.365], [1.919, 11.517, -7.386], [-1.914, 3.802, -7.328], [-0.013, -0.002, -6.182], [0.008, 3.847, -6.044], [3.835, 11.532, -6.061], [-3.845, 7.699, -6.202], [-3.839, 11.539, -6.076], [3.854, 7.701, -6.198], [0.023, 7.698, -6.175], [-0.004, 11.536, -6.074], [0.0, 1.923, -4.76], [0.0, 5.77, -4.76], [-3.846, 5.77, -4.76], [-3.846, 9.616, -4.76], [3.846, 5.77, -4.76], [3.846, 9.616, -4.76], [0.0, 9.616, -4.76], [0.0, 13.462, -4.76], [-5.77, 5.77, -3.4], [1.923, 1.923, -3.4], [-1.923, 1.923, -3.4], [-1.923, 5.77, -3.4], [-1.923, 9.616, -3.4], [5.77, 5.77, -3.4], [1.923, 5.77, -3.4], [1.923, 9.616, -3.4], [-5.77, 7.693, -2.04], [1.923, 3.846, -2.04], [-1.923, 3.846, -2.04], [-1.923, 7.693, -2.04], [-1.923, 11.539, -2.04], [5.77, 7.693, -2.04], [1.923, 7.693, -2.04], [1.923, 11.539, -2.04], [3.846, 11.539, -0.68], [-3.846, 7.693, -0.68], [0.0, 0.0, -0.68], [0.0, 3.846, -0.68], [0.0, 7.693, -0.68], [0.0, 11.539, -0.68], [3.846, 3.846, -0.68], [3.846, 7.693, -0.68], [-3.846, 5.77, 0.68], [-3.846, 9.616, 0.68], [0.0, 1.923, 0.68], [0.0, 5.77, 0.68], [0.0, 9.616, 0.68], [0.0, 13.462, 0.68], [3.846, 5.77, 0.68], [3.846, 9.616, 0.68], [-1.923, 1.923, 2.04], [-1.923, 5.77, 2.04], [1.923, 13.462, 2.04], [-5.77, 9.616, 2.04], [1.923, 5.77, 2.04], [1.923, 9.616, 2.04], [-1.923, 9.616, 2.04], [5.77, 5.77, 2.04], [-1.923, 3.846, 3.4], [-1.923, 7.693, 3.4], [-5.77, 7.693, 3.4], [1.923, 3.846, 3.4], [1.923, 7.693, 3.4], [1.923, 11.539, 3.4], [-1.923, 11.539, 3.4], [5.77, 7.693, 3.4], [0.0, 0.0, 4.76], [0.0, 3.846, 4.76], [-3.846, 3.846, 4.76], [-3.846, 7.693, 4.76], [3.846, 3.846, 4.76], [3.846, 7.693, 4.76], [0.0, 7.693, 4.76], [0.0, 11.539, 4.76], [-0.014, 1.931, 6.205], [-0.028, 5.762, 6.062], [-3.83, 5.762, 6.065], [-3.834, 9.621, 6.179], [3.867, 5.771, 6.061], [3.856, 9.618, 6.184], [-0.005, 9.616, 6.182], [-0.018, 13.463, 6.065], [1.921, 5.758, 7.313], [1.924, 13.457, 7.335], [-1.932, 5.785, 7.41], [-1.924, 13.432, 7.409], [1.927, 1.95, 7.584], [1.939, 9.62, 7.578], [-1.921, 9.609, 7.591], [5.748, 9.621, 7.647], [1.852, 7.522, 8.808], [-5.737, 7.536, 8.836], [-1.954, 7.617, 8.86], [-1.933, 11.599, 8.868], [1.926, 11.698, 8.865], [1.975, 4.058, 8.903], [5.755, 7.482, 8.98], [-1.907, 4.066, 9.016], [0.099, 1.956, 10.035], [3.728, 9.599, 10.183], [3.74, 6.719, 10.164], [-0.012, 12.06, 10.18], [-0.038, 7.258, 10.193], [0.059, 14.428, 10.205], [-3.842, 4.823, 10.259], [-3.867, 7.262, 10.246], [3.891, 4.29, 10.303], [0.053, 4.86, 10.346], [1.999, 12.654, 12.697], [4.989, 6.386, 12.853], [-0.965, 11.015, 12.712], [-4.093, 9.566, 12.774], [-7.303, 7.992, 12.822], [1.901, 4.811, 12.888], [-2.588, 6.56, 12.953], [-1.225, 3.493, 13.138], [0.506, 7.929, 13.141], [3.509, 9.519, 13.365], [-0.331, 13.341, 15.289], [-4.947, 7.253, 15.322], [-3.382, 11.792, 15.347], [1.267, 2.64, 15.422], [1.163, 10.358, 15.435], [-1.907, 8.753, 15.444], [5.865, 8.742, 15.498], [2.815, 7.139, 15.511], [-3.47, 4.224, 15.51], [-0.313, 5.685, 15.521], [-1.059, 3.4, 17.975], [5.106, 6.396, 17.951], [-4.164, 9.547, 17.932], [1.931, 12.637, 17.926], [0.43, 7.991, 17.959], [2.02, 4.905, 18.029], [-7.23, 8.0, 17.994], [-1.096, 11.064, 18.0], [-2.657, 6.484, 18.016], [3.533, 9.526, 17.969], [-0.302, 5.693, 20.507], [5.842, 8.743, 20.459], [-3.374, 11.839, 20.521], [-4.937, 7.219, 20.477], [1.214, 10.316, 20.505], [1.231, 2.613, 20.483], [-0.304, 13.391, 20.512], [-1.852, 8.754, 20.523], [-3.412, 4.149, 20.476], [2.789, 7.243, 20.491], [-1.094, 3.315, 22.978], [5.105, 6.469, 23.065], [-4.216, 9.503, 22.992], [1.993, 12.657, 23.069], [0.486, 7.988, 23.031], [2.015, 4.912, 23.039], [-7.267, 7.98, 23.05], [-1.065, 11.088, 23.037], [-2.634, 6.433, 23.023], [3.535, 9.547, 23.031]]}, "structure_relaxed_in_r2scan": {"lattice_angstrom": [[7.693, 7.693, 0.0], [-7.693, 7.693, 0.0], [3.936, 1.844, 40.916]], "species": ["Pb", "Pb", "Pb", "Pb", "Pb", "Pb", "Pb", "Pb", "Pb", "Pb", "La", "Pb", "Pb", "Pb", "Pb", "La", "La", "La", "La", "Pb", "Si", "Si", "Si", "Si", "Si", "Si", "Si", "Si", "La", "Si", "Si", "Si", "Si", "Si", "Si", "Si", "Si", "Si", "Si", "Si", "Si", "Si", "Si", "Si", "Si", "Si", "Si", "Si", "Si", "Si", "Si", "Si", "Si", "Si", "Si", "Si", "Si", "Si", "Si", "Si", "Si", "Si", "Si", "Si", "Si", "Si", "Si", "Si", "Si", "Si", "Si", "Si", "Si", "Si", "Si", "Si", "Si", "Si", "Si", "Si", "Si", "Si", "Si", "Si", "Si", "Si", "Si", "Si", "Si", "Si", "Si", "Si", "Si", "Si", "Si", "Si", "Si", "Si", "Si", "Si", "Si", "Si", "Si", "Si", "Si", "Si", "Si", "Si", "Si", "Si", "Si", "Si", "Si", "Si", "Si", "Si", "Si", "Si", "Si", "Si", "Si", "Si", "Si", "Si", "Si", "Si", "Si", "Si", "Si", "Si", "Si", "Si", "Si", "Si", "Si", "Si", "Si", "Si", "Si", "Si", "Si", "La", "La", "Si", "Si", "Si", "Si", "Si", "Si", "Si", "Si", "La", "La", "Pb", "La", "Pb", "Pb", "Pb", "La", "La", "Pb", "Pb", "Pb", "Pb", "Pb", "Pb", "Pb", "Pb", "Pb", "Pb", "Pb", "La", "La", "La", "La", "La", "Pb", "Pb", "Pb", "Pb", "Pb", "Pb", "Pb", "Pb", "Pb", "Pb", "Pb", "Pb", "Pb", "Pb", "Pb", "La", "La", "La", "La", "La", "Pb", "Pb", "Pb", "Pb", "Pb"], "cartesian_positions_angstrom": [[3.376, 11.379, -15.381], [-5.847, 7.009, -15.363], [-2.683, 8.52, -15.284], [4.962, 8.478, -15.235], [-1.122, 5.419, -15.319], [0.27, 2.279, -15.272], [3.512, 3.908, -15.161], [0.337, 9.921, -15.244], [-1.112, 13.069, -15.159], [1.874, 6.937, -15.241], [-3.535, 6.04, -13.197], [1.162, 12.332, -12.858], [-4.975, 9.193, -12.795], [-2.155, 2.962, -12.835], [4.225, 6.225, -12.623], [2.312, 9.106, -12.6], [1.077, 4.484, -12.82], [7.34, 7.725, -12.58], [-1.869, 10.69, -12.556], [-0.596, 7.342, -12.04], [0.021, 2.584, -10.311], [-0.049, 12.904, -10.22], [0.084, 10.374, -10.256], [-0.063, 5.13, -10.102], [-3.853, 4.864, -10.231], [3.913, 10.185, -10.173], [3.822, 5.195, -10.089], [-3.859, 10.544, -10.05], [-3.79, 7.699, -10.037], [-1.806, 9.802, -8.882], [-1.919, 13.405, -8.851], [1.879, 13.3, -8.895], [1.857, 2.105, -8.857], [1.941, 9.726, -8.9], [1.866, 5.679, -8.844], [-1.85, 2.051, -8.892], [-1.947, 5.583, -8.807], [5.775, 7.73, -7.61], [1.916, 7.713, -7.617], [-5.79, 7.692, -7.585], [-1.88, 7.7, -7.567], [-1.91, 11.584, -7.379], [1.924, 3.877, -7.354], [1.931, 11.524, -7.395], [-1.925, 3.799, -7.339], [-0.021, 0.002, -6.18], [0.001, 3.847, -6.051], [3.838, 11.531, -6.057], [-3.843, 7.701, -6.186], [-3.835, 11.539, -6.066], [3.846, 7.703, -6.197], [0.034, 7.696, -6.172], [0.013, 11.539, -6.072], [0.0, 1.923, -4.76], [0.0, 5.77, -4.76], [-3.846, 5.77, -4.76], [-3.846, 9.616, -4.76], [3.846, 5.77, -4.76], [3.846, 9.616, -4.76], [0.0, 9.616, -4.76], [0.0, 13.462, -4.76], [-5.77, 5.77, -3.4], [1.923, 1.923, -3.4], [-1.923, 1.923, -3.4], [-1.923, 5.77, -3.4], [-1.923, 9.616, -3.4], [5.77, 5.77, -3.4], [1.923, 5.77, -3.4], [1.923, 9.616, -3.4], [-5.77, 7.693, -2.04], [1.923, 3.846, -2.04], [-1.923, 3.846, -2.04], [-1.923, 7.693, -2.04], [-1.923, 11.539, -2.04], [5.77, 7.693, -2.04], [1.923, 7.693, -2.04], [1.923, 11.539, -2.04], [3.846, 11.539, -0.68], [-3.846, 7.693, -0.68], [0.0, 0.0, -0.68], [0.0, 3.846, -0.68], [0.0, 7.693, -0.68], [0.0, 11.539, -0.68], [3.846, 3.846, -0.68], [3.846, 7.693, -0.68], [-3.846, 5.77, 0.68], [-3.846, 9.616, 0.68], [0.0, 1.923, 0.68], [0.0, 5.77, 0.68], [0.0, 9.616, 0.68], [0.0, 13.462, 0.68], [3.846, 5.77, 0.68], [3.846, 9.616, 0.68], [-1.923, 1.923, 2.04], [-1.923, 5.77, 2.04], [1.923, 13.462, 2.04], [-5.77, 9.616, 2.04], [1.923, 5.77, 2.04], [1.923, 9.616, 2.04], [-1.923, 9.616, 2.04], [5.77, 5.77, 2.04], [-1.923, 3.846, 3.4], [-1.923, 7.693, 3.4], [-5.77, 7.693, 3.4], [1.923, 3.846, 3.4], [1.923, 7.693, 3.4], [1.923, 11.539, 3.4], [-1.923, 11.539, 3.4], [5.77, 7.693, 3.4], [0.0, 0.0, 4.76], [0.0, 3.846, 4.76], [-3.846, 3.846, 4.76], [-3.846, 7.693, 4.76], [3.846, 3.846, 4.76], [3.846, 7.693, 4.76], [0.0, 7.693, 4.76], [0.0, 11.539, 4.76], [0.004, 1.932, 6.187], [-0.029, 5.762, 6.066], [-3.826, 5.762, 6.067], [-3.82, 9.624, 6.172], [3.862, 5.77, 6.067], [3.834, 9.615, 6.162], [-0.021, 9.613, 6.169], [-0.028, 13.464, 6.065], [1.916, 5.755, 7.324], [1.917, 13.456, 7.325], [-1.93, 5.78, 7.42], [-1.928, 13.442, 7.418], [1.954, 1.95, 7.573], [1.909, 9.606, 7.556], [-1.917, 9.604, 7.598], [5.742, 9.622, 7.574], [1.846, 7.516, 8.812], [-5.709, 7.542, 8.802], [-1.932, 7.611, 8.874], [-1.94, 11.6, 8.869], [1.915, 11.687, 8.825], [1.974, 4.048, 8.895], [5.738, 7.512, 8.965], [-1.92, 4.034, 8.994], [0.08, 1.939, 10.045], [3.755, 9.596, 10.17], [3.726, 6.707, 10.153], [-0.006, 12.075, 10.154], [-0.025, 7.217, 10.216], [0.083, 14.443, 10.156], [-3.882, 4.816, 10.214], [-3.862, 7.26, 10.234], [3.885, 4.284, 10.299], [0.047, 4.819, 10.296], [2.095, 12.637, 12.783], [5.007, 6.448, 12.869], [-0.989, 11.043, 12.635], [-4.078, 9.579, 12.77], [-7.216, 7.977, 12.798], [1.957, 4.872, 12.882], [-2.563, 6.515, 12.931], [-1.104, 3.448, 13.118], [0.482, 7.988, 13.152], [3.548, 9.541, 13.312], [-0.326, 13.34, 15.3], [-4.881, 7.25, 15.351], [-3.422, 11.837, 15.373], [1.287, 2.622, 15.458], [1.194, 10.378, 15.456], [-1.904, 8.764, 15.472], [5.876, 8.741, 15.512], [2.785, 7.178, 15.529], [-3.39, 4.185, 15.508], [-0.295, 5.692, 15.541], [-1.052, 3.396, 18.03], [5.087, 6.426, 17.983], [-4.145, 9.558, 17.992], [1.989, 12.64, 17.948], [0.432, 8.016, 18.022], [2.011, 4.904, 18.048], [-7.213, 8.0, 17.957], [-1.077, 11.101, 17.993], [-2.646, 6.496, 18.041], [3.541, 9.533, 18.004], [-0.313, 5.702, 20.551], [5.862, 8.741, 20.523], [-3.367, 11.866, 20.576], [-4.93, 7.199, 20.55], [1.194, 10.342, 20.563], [1.248, 2.583, 20.527], [-0.298, 13.397, 20.547], [-1.875, 8.777, 20.559], [-3.418, 4.135, 20.548], [2.775, 7.236, 20.554], [-1.071, 3.341, 23.026], [5.094, 6.482, 23.142], [-4.195, 9.53, 23.097], [2.009, 12.654, 23.174], [0.467, 7.992, 23.063], [1.999, 4.905, 23.065], [-7.251, 7.989, 23.093], [-1.065, 11.094, 23.093], [-2.638, 6.448, 23.068], [3.549, 9.55, 23.104]]}}], "notes_on_the_results": {"notes": ["the search could add or remove atoms at the chemical potentials given, as if from a reservoir, and the interface energy includes what that gained; had the two crystals been their only source, with pure elements left over, the same cells would give 1.15 J/m², or less if those elements reacted in turn"]}, "run_times": ["structure search with the learned potential PET-MAD (201 atoms): 968 s on 16 vCPUs (AMD EPYC).", "r²SCAN relaxation in our DFT code (201 atoms): 520 s on 16 vCPUs (Intel Xeon).", "r²SCAN single point in our DFT code (201 atoms): 845 s on 60 vCPUs (Intel Xeon)."]}